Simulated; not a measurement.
{"formula": "Rb3GdBr2Cl4", "space_group": "C2", "property": "Bader charges", "method": {"name": "r²SCAN+rVV10, with Bader's analysis of the density", "program": "our DFT code", "known_error": "In our tests on over 100 crystals, our DFT code's and VASP's mean charges of an element differed by 0.01 e in the median, and by about 0.3 e at most, in perchlorates, where our DFT code's match a calculation with all the electrons."}, "notes": ["A Bader charge is not an oxidation state: in a salt it's usually smaller, and in an alloy it also counts how the atoms share the space.", "Our own script averages the atoms' charges, and gives any maximum of the density on a bond between two like atoms of a non-metal or metalloid to those atoms.", "The remaining notes are on the crystal's structure and ground state.", "The gap of a halide in r²SCAN+rVV10 is typically 25 to 35% too narrow, by our tests.", "r²SCAN+rVV10 can choose the wrong magnetic order, or give one to a crystal that really has none."], "caution": "The crystal's structure or ground state is in some doubt; see the notes after the results.", "structure": {"cell": {"a": 8.199, "b": 13.464, "c": 7.87, "beta": 114.17}, "sites": [["Rb", "2a", 0, 0, 0], ["Rb", "2a", 0, 0.3142, 0], ["Rb", "2b", 0, 0.84, 0.5], ["Gd", "2a", 0, 0.6474, 0], ["Br", "4c", 0.2301, 0.797, 0.2327], ["Cl", "4c", 0.1836, 0.657, 0.7873], ["Cl", "4c", 0.2264, 0.5064, 0.2056]], "relaxed_in": "r²SCAN+rVV10", "starting_structure": "a calculated one, made by putting other elements into a structure from the Materials Project or the Crystallography Open Database and relaxing it with the learned potential PET-OMat"}, "values": {"mean_charges_e": {"Rb": 0.86, "Gd": 2.08, "Br": -0.76, "Cl": -0.78}, "mean_basin_volumes_Å3": {"Rb": 28.6, "Gd": 16.6, "Br": 43.9, "Cl": 36.3}}, "ground_state": {"method": "r²SCAN+rVV10", "program": "our DFT code", "energy_above_hull_meV_per_atom": 83, "magnetic_order": "ferromagnetic", "kind_of_order_is_decided_in_this_method": false}, "notes_on_the_results": {"notes": ["The basins leave out 15% of the cell, where the density is under 0.001 electrons per bohr³.", "The remaining notes are on the crystal's structure and ground state.", "The magnetic order is undecided, since the lowest states are too close to rank with confidence. The spins lie 7.9 Å or more apart and hardly couple, so they would be paramagnetic at all but the lowest temperatures."]}, "run_times": {"this_property": ["Our DFT code, r²SCAN+rVV10 single point with Bader charges (10 atoms, 180 k-points, spin-polarised): 2.5 min on 16 vCPUs (Intel Xeon)."]}}